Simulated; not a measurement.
{"formula": "Ag4Au3Sn2", "space_group": "C2/m", "property": "Bader charges", "method": {"name": "r²SCAN, with Bader's analysis of the density", "program": "our DFT code", "known_error": "In our tests on over 100 crystals, our DFT code's and VASP's mean charges of an element differed by 0.01 e in the median, and by about 0.3 e at most, in perchlorates, where our DFT code's match a calculation with all the electrons."}, "notes": ["Sites are numbered by element in the order of the structure's list, and are given only where an element's atoms differ by 0.05 e or more.", "A Bader charge is not an oxidation state: in a salt it's usually smaller, and in an alloy it also counts how the atoms share the space.", "Our own script averages the atoms' charges, and gives any maximum of the density on a bond between two like atoms of a non-metal or metalloid to those atoms.", "Electrons between the atoms, as in an electride, count as an atom's unless the density has a maximum there.", "The values leave out spin–orbit coupling."], "structure": {"cell": {"a": 9.656, "b": 4.216, "c": 8.939, "beta": 112.28}, "sites": [["Ag", "4i", 0.005, 0, 0.6661], ["Ag", "4i", 0.3307, 0, 0.1105], ["Au", "2a", 0, 0, 0], ["Au", "4i", 0.3366, 0, 0.4454], ["Sn", "4i", 0.3355, 0, 0.7728]], "relaxed_in": "r²SCAN", "starting_structure": "a calculated one from the Alexandria database"}, "values": {"mean_charges_e": {"Ag": 0.07, "Au": -0.48, "Sn": 0.57}, "charges_of_unlike_sites_e": {"Ag1": 0.11, "Ag2": 0.04, "Au1": -0.57, "Au2": -0.43}, "mean_basin_volumes_Å3": {"Ag": 17.1, "Au": 20.8, "Sn": 18.8}}, "ground_state": {"method": "r²SCAN", "program": "our DFT code", "energy_above_hull_meV_per_atom": 63, "magnetic_order": "none"}, "run_times": {"this_property": ["Our DFT code, r²SCAN single point with Bader charges (9 atoms, 576 k-points): 17 s on 16 vCPUs (AMD EPYC)."]}}